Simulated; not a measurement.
{"formula": "Gd3Bi5O12", "space_group": "I-43m", "property": "electric field gradients and quadrupole couplings", "method": {"name": "r²SCAN", "program": "dft", "known_error": "In our tests on 74 crystals, none a known magnet or with a U, 83 quadrupole couplings lay typically 10% from the measured ones, but small ones can be far off, and in four salts with nearly degenerate d orbitals Fe's Mössbauer splittings were mostly 1.6 to 3 times too large."}, "notes": ["The gradients are for atoms at rest. Vzz is the tensor's principal value of largest size. A coupling is the size of eQVzz/h, for the isotope's tabulated quadrupole moment Q (Stone, IAEA, INDC(NDS)-0833, 2021, and for Bi arXiv:2503.19488). A site's number counts its element's sites in the structure's order. The gradients are calculated with harder PAW data than usual, which can change the gradients at elements other than Bi by about a tenth.", "Spin–orbit coupling is left out, which can move the gradients at and beside Gd and Bi. In our tests it moved some heavy elements' by next to nothing, and Bi's in Bi₂Se₃ by over half.", "The gradient at Gd is less sure than the known error says: in our tests on three metals, Gd's was 0.4 to 1.6 times the measured one.", "The gradients are those of the magnetic state, whose order, uneven filling of the orbitals or slight distortion can give a site a gradient or an asymmetry that the structure's symmetry forbids. Where it makes a site's atoms differ, the largest is given. An NQR line leaves out the hyperfine field of that order, which would split it.", "The remaining notes are on the crystal's structure and ground state.", "With spin–orbit coupling a gap in r²SCAN is usually too narrow, so it needn't be nearer the real one than the gap without.", "r²SCAN can choose the wrong magnetic order, or give one to a crystal that really has none."], "caution": "The crystal's structure or ground state is in some doubt; see the notes after the results.", "structure": {"cell": {"a": 11.077}, "sites": [["Gd", "12d", 0.25, 0.5, 0], ["Bi", "8c", 0.24, 0.24, 0.24], ["Bi", "12e", 0.2811, 0, 0], ["O", "24g", 0.1048, 0.1048, 0.395], ["O", "24g", 0.1374, 0.1374, 0.6561]], "relaxed_in": "r²SCAN", "starting_structure": "a guess, made by putting other elements into a known structure and scaling its cell"}, "values": {"sites": {"Gd": {"Vzz_1e21_V_per_m2": -18.1, "asymmetry": 0.0, "isotope": "155Gd", "quadrupole_coupling_size_MHz": 557, "highest_NQR_line_MHz": 279}, "Bi1": {"Vzz_1e21_V_per_m2": -47.2, "asymmetry": 0.0, "Vzz_axis": "along ⟨111⟩", "isotope": "209Bi", "quadrupole_coupling_size_MHz": 481, "highest_NQR_line_MHz": 80.2}, "Bi2": {"Vzz_1e21_V_per_m2": -58.5, "asymmetry": 0.6, "Vzz_axis": "along ⟨100⟩", "isotope": "209Bi", "quadrupole_coupling_size_MHz": 597, "highest_NQR_line_MHz": 96.5}, "O1": {"Vzz_1e21_V_per_m2": 7.43, "asymmetry": 0.23, "isotope": "17O", "quadrupole_coupling_size_MHz": 4.6, "highest_NQR_line_MHz": 1.36}, "O2": {"Vzz_1e21_V_per_m2": 6.72, "asymmetry": 0.74, "isotope": "17O", "quadrupole_coupling_size_MHz": 4.16, "highest_NQR_line_MHz": 1.15}}}, "ground_state": {"method": "r²SCAN", "program": "dft", "energy_above_hull_meV_per_atom": 0, "magnetic_order": "ferrimagnetic", "kind_of_order_is_decided_in_this_method": false}, "notes_on_the_results": {"notes": ["By Löwdin's projections, Bi1's p orbital along the axis of Vzz holds 0.76 electrons, and the two across it 0.53 each on average; Bi2's p orbital along the axis of Vzz holds 0.83 electrons, and the two across it 0.55 each on average. These counts move charge from anions to cations, so they compare only between sites with like neighbours, and to about 0.03 electron. In our tests such counts followed large changes of a gradient, but not always those of about 10%.", "The remaining notes are on the crystal's structure and ground state.", "The magnetic order is undecided, since the lowest states are too close to rank with confidence.", "The gap depends on the order: in r²SCAN and on the same k-points, another state, with opposed spins and no net moment, has a gap that is 0.06 eV wider.", "The ground state's band edges weren't searched for again with spin–orbit coupling, so its gap with that may be too wide.", "Without spin–orbit coupling, a wide gap in r²SCAN of an oxide of Bi is typically within about 10% of the measured edge of absorption."]}, "run_times": {"this_property": ["r²SCAN single point with electric field gradients (40 atoms, 4×4×4 k-mesh, spin-polarised, 800 eV cutoff): 7.5 min on 16 vCPUs (AMD EPYC).", "r²SCAN single point (40 atoms, 4×4×4 k-mesh, spin-polarised): 2.9 min on 16 vCPUs (AMD EPYC).", "Together these used 2.8 vCPU-hours."]}}